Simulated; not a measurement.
{"step": "CH2NH* → CHNH* + H*", "face": "Al₃Ta(110)", "about": "Part of a network of reactions for the thermal atomic layer deposition of Al3Ta on itself. The slab was cut from the crystal at rev-vdW-DF2's lattice (a = 3.846, c = 8.550 Å), and is 8.1 Å thick, with its lowest 57% of atoms held and Al outermost. In rev-vdW-DF2 it had the lowest surface energy of 23 endings of 9 low-index faces that aren't polar, each in its smallest cell, at chemical potentials midway between those of the film's equilibria with its two neighbouring solids. In rev-vdW-DF2's tests of this slab with Cl, CO and an adatom, a finer k-mesh than the energies' moved an energy of adsorption by up to 0.01 eV (0.7%), a wider cell (where the site was the same) by 0.01 eV (0.6%), and more held layers by 0.04 eV (2.3%), where the percentages are of those energies' mean size.", "method": "Plane-wave PAW DFT in our DFT code. rev-vdW-DF2 made the structures and vibrations, from starts that learned potentials proposed, and r²SCAN+rVV10, optB88-vdW and RPBE are single points on those structures. optB88-vdW is close kin to rev-vdW-DF2, so their agreement shows little, and RPBE has no dispersion, so it binds large fragments too weakly. A star marks what is adsorbed. Each fragment is alone in its cell on a clean face, where a film that grows is crowded and rough. Energies are electronic, with no zero-point energy unless they say so. The slab is Al66Ta18, with its lowest 48 atoms held, in a cell of 1.40 nm² by 25 Å, with a dipole correction. Its k-mesh is 2×2 shifted for structures and 3×3 for energies, which are extrapolated from a Gaussian smearing of 0.2 eV. Each energy had a search for lower electronic states. rev-vdW-DF2's also tested for a magnet, and the other methods have spin only where it found one. Wavenumbers are with the slab held still, so by the reduced mass the stretch of a bond to one of its atoms is too low, by up to about half where that atom is much the lighter. Reactants and products are each at their lowest found, and apart, from runs that aren't among those timed here. Free molecules and solids were relaxed in rev-vdW-DF2 too, in cells and meshes of their own, and each method has one cutoff for them and the slab. Atoms count as bonded within 1.22 times the sum of their covalent radii plus 0.1 Å, and hollows of different stacking aren't told apart.", "search": "The learned potential PET-MAD began 18 scans and 40 guesses with the bonds half made, and refined the lowest, which it also tried at 24 other places. Another learned potential climbed from 32 copies of the lowest tops. DFT tried 2 of the lowest paths, and a lower one may exist. Moves between sites and conformers are taken to be faster than the step. One calculator jumped between all these structures, which is the likely cause of any warning on its trajectory's energy.", "known_errors": ["Against 15 barriers of small molecules on Ru, Rh, Ir and NiAl, derived from measurements (three are those of functionals that match molecular beams, one of them RPBE), the mean absolute error was 0.41 eV (46% of the mean size) in rev-vdW-DF2, 0.50 (55%) in r²SCAN+rVV10, 0.35 (39%) in optB88-vdW and 0.16 (18%) in RPBE. On average rev-vdW-DF2 put the 7 from the gas 0.56 eV (77%) too low, the 5 splittings on the surface 0.29 eV (31%) too low and the 3 recombinations 0.28 eV (22%) too high. In rev-vdW-DF2, 29 differences between them of over 0.2 eV (0.87 on average) were 58% off, and 86% had the right sign. So rev-vdW-DF2 missed our pass mark (0.2 eV and 25%, with differences under 50% off and 85% right in sign). RPBE met it. Trends between faces are barely tested. No measured case had a halogen, a precursor or a large ligand, or was on Mo or a silicide.", "A random 162 steps were searched again on PET-MAD alone, about three times as hard and from another seed. In rev-vdW-DF2 its top was over 0.1 eV lower (about 14% of a typical barrier) in 24, and that much higher in 11. Only 10 of the lower ones were converged saddles that lead to the products, and those were at most 0.5 eV lower.", "As a test of the program alone, VASP made r²SCAN+rVV10 single points on the same structures for 1099 steps of smaller fragments without spin. Its barriers differed from our DFT code's by a mean 0.004 eV (0.6% of their mean size), and by at most 0.03."], "outcome": "The top is a saddle that was converged on DFT's forces, with a negative curvature along its mode. DFT relaxations from its two sides gave the structures before and after it. Those could stop at 0.05 eV/Å, so either may be a shelf and no true minimum.", "top_above_the_reactants_eV": {"rev-vdW-DF2": 1.04, "r²SCAN+rVV10": 1.09, "optB88-vdW": 1.03, "RPBE": 0.94, "range": "0.15 eV, 15% of their mean size (0.06 eV without RPBE)"}, "top_above_the_free_molecule_eV": {"rev-vdW-DF2": -0.54, "r²SCAN+rVV10": -0.58, "optB88-vdW": -0.55, "RPBE": 0.14, "range": "0.72 eV, 159% of their mean size (0.04 eV without RPBE)", "signs": "differ, but only by RPBE's"}, "reaction_energy_eV": {"rev-vdW-DF2": 0.68, "r²SCAN+rVV10": 0.73, "optB88-vdW": 0.61, "RPBE": 0.43, "range": "0.30 eV, 49% of their mean size (0.12 eV without RPBE)", "signs": "agree"}, "rates": {"about": "By transition-state theory, at kT/h over the highest in free energy of the top and the two sides, with no tunnelling, diffusion or count of equivalent paths. Where two fragments meet, a constant is per site, and is to be multiplied by both coverages. The adsorbate's atoms vibrate harmonically on a rigid slab, with imaginary modes and those under 50 cm⁻¹ raised to that, which understates the entropy of what is loosely bound.", "°C": [200, 300, 400], "forward": {"rev-vdW-DF2_zero_point_change_to_the_top_eV": -0.17, "rev-vdW-DF2_prefactor_over_the_top_at_300_°C_per_s": "1.1e+13", "log10_rate_constant_per_s": {"rev-vdW-DF2": [3.7, 5.4, 6.6], "r²SCAN+rVV10": [3.2, 4.9, 6.2], "optB88-vdW": [3.8, 5.4, 6.6], "RPBE": [4.7, 6.2, 7.3], "range": [1.5, 1.3, 1.1], "range_without_RPBE": [0.6, 0.5, 0.4]}}, "backward": {"rev-vdW-DF2_zero_point_change_to_the_top_eV": -0.02, "rev-vdW-DF2_prefactor_over_the_top_at_300_°C_per_s": "3.0e+12", "log10_rate_constant_per_s": {"rev-vdW-DF2": [8.8, 9.5, 9.9], "r²SCAN+rVV10": [8.9, 9.5, 10.0], "optB88-vdW": [8.2, 9.0, 9.5], "RPBE": [7.2, 8.2, 8.8], "range": [1.7, 1.3, 1.2], "range_without_RPBE": [0.7, 0.5, 0.5]}}, "from_the_gas": {"about": "Of an ideal gas that is trapped at every collision, and then either leaves or takes this step, on 15 sites a nm².", "collisions_per_site_and_s_at_10_Pa": [15000.0, 14000.0, 13000.0], "log10_chance_per_collision": {"rev-vdW-DF2": [0.0, -0.1, -0.3], "r²SCAN+rVV10": [0.0, 0.0, -0.1], "optB88-vdW": [0.0, -0.1, -0.2], "RPBE": [-5.4, -5.2, -5.0], "range": [5.4, 5.2, 4.9], "range_without_RPBE": [0.0, 0.1, 0.2]}}}, "in_rev-vdW-DF2": {"apart": {"CH2NH*": "C to 1 Ta; N to 2 Al", "CHNH*": "C to 1 Al; N to 1 Al", "H*": "H to 2 Al"}, "along_the_path": {"before": {"eV_against_the_top_on_the_structures_mesh": -1.04, "parting_C1–H3_Å": 1.1, "bonded": "C to 1 Ta; N to 2 Al"}, "top": {"eV_against_the_top_on_the_structures_mesh": 0.0, "parting_C1–H3_Å": 1.49, "bonded": "C to 2 Al; H to 1 Ta; N to 1 Al"}, "after": {"eV_against_the_top_on_the_structures_mesh": -0.7, "parting_C1–H3_Å": 2.43, "bonded": "C to 1 Al; H to 1 Al and 1 Ta; N to 1 Al"}}, "at_the_top": {"bonds_to_the_slab_Å": {"C1–Al(s)": [1.99, 2.55], "H3–Ta(s)": [1.92], "N4–Al(s)": [1.89]}, "own_bonds_Å": {"C1–H2": 1.11, "C1–N4": 1.37, "N4–H5": 1.02}, "bader_charge_e": -1.45, "bader_charges_e": {"C1": -0.17, "H2": 0.03, "H3": -0.27, "N4": -1.38, "H5": 0.34}, "work_function_eV": {"clean": 4.01, "with_it": 3.89}, "d_band_centre_of_the_bonded_atoms_when_clean_eV": 0.47, "largest_move_of_a_slab_atom_Å": 0.32, "wavenumbers_cm-1": "355i 180 245 413 483 519 604 763 825 1112 1151 1322 1417 2918 3357", "structure_Å": "C1 0.00 0.00 1.58; H2 -0.46 0.65 2.35; H3 0.25 1.15 0.67; N4 1.20 -0.57 1.89; H5 1.73 -0.13 2.65; Al(s) 1.94 -0.86 0.18; Al(s) -1.09 -0.75 0.09; Ta(s) 0.37 1.48 -1.22"}}, "notes": ["No barrier was sought between the gas and its adsorbed state."], "notes_on_the_results": {"doubts": ["The minimum just after the top lies 0.38 eV below the products apart, so the way back from there is that much higher."]}, "run_times": ["a search for a fragment's poses with the learned potential PET-MAD (89 atoms): 145 s on 16 vCPUs (AMD EPYC).", "a search for a step's saddles with the learned potential PET-MAD (89 atoms): 2,189 s on 16 vCPUs (Intel Xeon).", "rev-vdW-DF2 search for a saddle and its ends in our DFT code, with the learned potential PET-MAD choosing the steps (89 atoms): 561 s on 16 vCPUs (AMD EPYC).", "rev-vdW-DF2 relaxation of a slab in our DFT code (84 atoms): 35 s on 16 vCPUs (AMD EPYC).", "rev-vdW-DF2 single point on a slab in our DFT code, with a search for lower electronic states, 3 runs (84 to 89 atoms): 18 to 240 s each on 16 vCPUs (AMD EPYC).", "r²SCAN+rVV10 single point on a slab in our DFT code, with a search for lower electronic states, 2 runs (84 to 89 atoms): 126 to 422 s each on 16 vCPUs (AMD EPYC, Intel Xeon).", "optB88-vdW single point on a slab in our DFT code, with a search for lower electronic states, 2 runs (84 to 89 atoms): 29 to 63 s each on 16 vCPUs (AMD EPYC).", "RPBE single point on a slab in our DFT code, with a search for lower electronic states, 2 runs (84 to 89 atoms): 28 to 42 s each on 16 vCPUs (AMD EPYC).", "searches for saddles and their ends with a learned potential, and not DFT (89 atoms): 6 s on one shared H100.", "rev-vdW-DF2 force constants of an adsorbate by finite differences in our DFT code (89 atoms): 529 s on 16 vCPUs (AMD EPYC)."]}